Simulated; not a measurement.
{"formula": "K3(SeO4)F", "space_group": "I4/mcm", "property": "point defect", "of": {"defect": "C on O's site"}, "method": {"name": "r²SCAN supercell at one k-point, searched from several starting structures in PBEsol, corrected for its size, and set against HSE06's band edges", "program": "VASP 6.6.1, with our DFT code for the band edges and the permittivity, and pydefect 0.10.1 for the correction", "known_error": "Twenty-four acceptors' levels were 0.26 eV from measured ones on average, and mostly too deep; formation energies were 0.5 eV off for Schottky and Frenkel pairs, nearly all in halides, and a like calculation of neutral oxygen vacancies was 0.8 eV off."}, "notes": ["Charges from +4 to −2 were calculated, in a supercell of 72 atoms whose images lie 10.3 Å apart. There, at one mean-value k-point, away from Γ, VASP relaxed 27 defect structures with PBEsol, and then, with r²SCAN, the best at each charge that the defect held. A relaxation stops, often at its first step in the second functional, once it is predicted to gain under 4 meV more in the first or 8 meV in the second, and that gain is counted. One that runs out of steps may have up to 50 meV left. The size correction (after Kumagai and Oba) uses a static permittivity of 6.5 to 8.8 by axis.", "Only the nearest neighbours are listed, so longer bonds may be left out.", "The remaining notes are on the crystal's structure and ground state.", "The gap in r²SCAN is typically 20 to 30% too narrow, by our tests."], "caution": "Some of these results are doubtful; see the notes after them.", "values": {"stable_charges": null, "transition_levels": null, "formation_energy_with_fermi_level_at_valence_band_top_eV": null, "formation_energy_with_fermi_level_in_mid_gap_eV": null}, "structure": {"cell": {"a": 7.282, "c": 11.429}, "sites": [["K", "4a", 0, 0, 0.25], ["K", "8h", 0.1875, 0.6875, 0], ["Se", "4b", 0, 0.5, 0.25], ["O", "16l", 0.1286, 0.6286, 0.3356], ["F", "4c", 0, 0, 0]], "relaxed_in": "r²SCAN", "starting_structure": "a calculated one from the Materials Project"}, "ground_state": {"method": "r²SCAN", "program": "our DFT code", "energy_above_hull_meV_per_atom": 0, "magnetic_order": "none"}, "notes_on_the_results": {"notes": ["The band edges are HSE06's, by our DFT code, 6.2 eV apart. Aligned by the mean electrostatic potential, HSE06's valence-band top lies 0.85 eV below r²SCAN's, and its conduction-band bottom 0.42 eV above r²SCAN's, whose gap is 4.94 eV with the supercell's settings. Unless it is said below, a deep level stays put while those edges move, so its depth changes by that edge's shift.", "The defect's levels aren't settled, since at a charge of +4 a run didn't finish or didn't settle.", "The study goes on without counting those runs of the defect, so none of the numbers below is settled. As the Fermi level rises through the gap, the defect's charge goes from +3 to +2, then +1, then 0, then −1. (+3/+2) lies 0.56 eV above the valence-band top and 5.65 eV below the conduction-band bottom. (+2/+1) lies 2.08 eV above the valence-band top and 4.13 eV below the conduction-band bottom. (+1/0) lies 2.10 eV above the valence-band top and 4.11 eV below the conduction-band bottom. (0/−1) lies 4.97 eV above the valence-band top and 1.25 eV below the conduction-band bottom.", "At a charge of −1, with one unpaired electron and 72% of the atoms' spin on one C and one O, it has 1 O at 1.27 Å, where O had 1 Se at 1.65 Å (of which 1 Se is now 2.07 Å away), and one O atom has moved 1.8 Å towards the defect's site. At a charge of 0, it has 1 O at 1.17 Å, where O had 1 Se at 1.65 Å (of which 1 Se is now 2.36 Å away), and lies 0.4 Å off the site, and one O atom has moved 2.2 Å towards the defect's site. At a charge of +1, with one unpaired electron and 61% of the atoms' spin on one C and one O, it has 1 O at 1.22 Å, where O had 1 Se at 1.65 Å (of which 1 Se is now 2.00 Å away), and lies 0.4 Å off the site, and one F atom has moved 2.1 Å towards the defect's site. At a charge of +2, it has 1 O at 1.19 Å and 1 F at 1.38 Å, where O had 1 Se at 1.65 Å (of which 1 Se is now 1.99 Å away), and lies 0.7 Å off the site, and one F atom has moved 2.3 Å towards the defect's site. At a charge of +3, with one unpaired electron and 95% of the atoms' spin on three O and one Se, it has 1 O at 1.19 Å and 1 F at 1.37 Å, where O had 1 Se at 1.65 Å (of which 1 Se is now 1.99 Å away), and lies 0.7 Å off the site, and one F atom has moved 2.2 Å towards the defect's site.", "Formation energy, not settled: 5.12 eV with the Fermi level in mid-gap (0.38 eV at the valence-band top and 3.88 eV at the conduction-band bottom), under the conditions of growth that favour the defect most, with chemical potentials, counted from the elements at 0 K, of −2.09 eV for C and −1.22 eV for O, in equilibrium with solid KF from the Materials Project, solid K₂CO₃ from the Materials Project, solid K₂SeO₃ (structure by analogy) and solid K₂Se₂O₅ from the Materials Project.", "At a charge of +1 the defect can capture an electron from the conduction-band bottom, which frees 4.11 eV. Its luminescence isn't settled, since its levels aren't, so these numbers are only for information. The atoms then rearrange, by 13.1 amu^½ Å in mass-weighted distance, and give 2.94 eV to phonons, so the emission peaks at 1.17 eV. Of that relaxation, 0.53 eV is the correction for the cell's size, mostly for the ions' polarisation beyond it. The motion and its forces are only those within the cell. An atom moves by 1.5 Å or more, so that distance is too long if a like site lies nearer. By the forces that set off that motion, the phonons' mean energy is 65 meV, and so the Huang–Rhys factor is 46. That makes the band 1.03 eV wide at half its height in the cold, and 1.11 eV at 300 K. The two states' parabolas cross 0.12 eV up, which is the classical barrier to capture without light. Any error in HSE06's gap passes into these energies.", "At a charge of +4 at least one starting structure didn't settle, or rearranged the whole cell, and is left out."]}, "run_times": {"this_property": ["Our DFT code, r²SCAN single point (18 atoms, 32 k-points): 11 s on 4 vCPUs (Intel Xeon).", "Our DFT code, HSE06 single point (18 atoms, 16 k-points): 21 s on 16 vCPUs (Intel Xeon).", "Our DFT code, r²SCAN single point with band energies (18 atoms, 75 k-points, bands at 4 k-points): 14 s on 4 vCPUs (Intel Xeon).", "Our DFT code, r²SCAN DFPT Γ-point phonons, permittivity and Born charges with their ground state (18 atoms, 32 k-points, further k-points of its own for the field's response): 17 s on 16 vCPUs (AMD EPYC).", "pydefect, finite-size charge corrections, 26 runs: 2 to 3 s each on 4 vCPUs, summing to 59 s.", "Its runs, timed or not, include those on the perfect crystal, and any on an element, but not those behind its hull of competing phases."]}}